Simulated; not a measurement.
{"formula": "Ta5Si3", "space_group": "I4/mcm", "property": "barrier to an atom's migration", "of": {"atom": "Ta", "mechanism": "interstitial", "path": "the easiest"}, "method": {"name": "a search for hops in the learned potential PET-MAD, which gave no path to be calculated in r²SCAN", "program": "UPET 0.3.1 and ASE 3.30", "known_error": "For self-interstitials in our tests, plain r²SCAN was within 0.06 eV of the measured barrier in four pure metals, and 0.8 eV above it in platinum."}, "notes": ["The search ran in the learned potential PET-MAD, in a supercell of 64 atoms that repeats every 9.2 Å, with the crystal's lattice held. The interstitial and its saddles were then relaxed again in a cell of 256 atoms (17.6 Å), whose energies are given.", "Within one search, any second potential only recalculates the energies, with no atom moved, and its figures aren't given here.", "The values leave out spin–orbit coupling."], "caution": "The crystal's structure or ground state is in some doubt; see the notes after the results.", "values": {"barrier_eV": null}, "structure": {"cell": {"a": 6.528, "c": 11.855}, "sites": [["Ta", "4c", 0, 0, 0], ["Ta", "16l", 0.1651, 0.6651, 0.1499], ["Si", "4a", 0, 0, 0.25], ["Si", "8h", 0.3704, 0.8704, 0]], "relaxed_in": "r²SCAN", "starting_structure": "a measured one from the Crystallography Open Database"}, "ground_state": {"method": "r²SCAN", "program": "dft", "energy_above_hull_meV_per_atom": 0, "magnetic_order": "none"}, "notes_on_the_results": {"notes": ["No barrier is given, since in the learned potential PET-MAD the extra Ta takes a site of Si and pushes that atom out, which would then move on in its place.", "The interstitial can rest in several forms. The lowest turned up only along one of the paths, and is at (0.00, 0.00, 0.25), with 1 Si at 2.46 Å and 10 Ta at 2.74 to 3.05 Å (1 atom of Si has moved 2.5 Å). Form A, which is 1.33 eV higher, is at (0.00, 0.29, 0.25), with 3 Ta at 2.33 to 2.72 Å and 1 Si at 2.37 Å. Form B, which is 1.35 eV higher, is at (0.11, 0.39, 0.20), with 4 Ta at 2.36 to 2.54 Å and 3 Si at 2.48 to 2.68 Å. Form C, which is 1.72 eV higher, is at (0.00, 0.00, 0.17), with 1 Si at 2.16 Å and 5 Ta at 2.41 to 2.64 Å (1 atom of Si has moved 1.2 Å).", "Energies are counted from the interstitial's lowest form. The interstitial's lowest hops are one from form A to form B, of 1.11 Å, with its saddle at 1.56 eV; one from form A to form A, in which 2 atoms move together, by 2.92 and 2.61 Å, at 1.96 eV; one from form A to form B, in which 2 atoms move together, by 3.70 and 1.63 Å, at 1.97 eV; one from form A to form B, in which 2 atoms move together, by 3.10 and 2.61 Å, at 2.04 eV; one from form A to form B, of 2.85 Å, at 2.04 eV. Of 34 candidate hops, 23 were followed to a saddle.", "As the potential relaxes them, without DFT, the hops that it followed to a saddle cross the crystal in the ab plane at 1.96 eV, which fails a check and may be far off. That figure doesn't count as a value. Halfway along, and roughly relaxed by the potential in the smaller cell, one hop whose saddle wasn't reached lies at 1.60 eV. The search broke down there, so that is no result. Its band had its highest image at 58.16 eV when given up, which is no result either. Every barrier, place, length and energy here, but the perfect crystal's, comes from structures that the learned potential relaxed and DFT didn't.", "The remaining notes are on the crystal's structure and ground state.", "Learned potentials relaxed some other structures of this formula and put them higher, and DFT didn't calculate them, so one may still be lower."]}, "run_times": {"this_property": ["The learned potential PET-MAD, relaxations and nudged elastic bands for an interstitial's hops, then single points of the smaller cell in PET-OMat (65 atoms, at least 23 paths, minima and saddles relaxed again with 257 atoms): 94 min on 16 vCPUs (AMD EPYC)."]}}